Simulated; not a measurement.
{"formula": "KDySe2", "space_group": "R-3m", "property": "band gap", "method": {"name": "HSE06, without phonons or spin–orbit coupling", "program": "our DFT code", "known_error": "In our tests on six semiconductors with 4f electrons in the core, HSE06's gap was narrower than the measured one, mostly an edge of absorption, by 0.35 eV on average and by up to 0.6."}, "notes": ["Real 4f levels can lie within the gap, and absorb light below it.", "Coordinates of k are in the reciprocal axes of the conventional cell.", "The remaining notes are on the crystal's structure and ground state.", "Dy is calculated as trivalent, with its 4f electrons held in the core, so their moment and levels are left out. Its PAW file is pslibrary's, regenerated with an added f projector that was set by agreement with VASP."], "structure": {"cell": {"a": 4.166, "c": 22.655}, "sites": [["K", "3a", 0, 0, 0], ["Dy", "3b", 0, 0, 0.5], ["Se", "6c", 0, 0, 0.2359]], "relaxed_in": "r²SCAN+rVV10", "starting_structure": "a calculated one, made by putting other elements into a structure from the Materials Project or the Crystallography Open Database and relaxing it with the learned potential PET-OMat"}, "values": {"band_gap_eV": 2.7, "gap_type": "indirect", "valence_top_at": "Γ", "conduction_bottom_at": "zone-boundary point k = (0, 0.5, 1)", "least_direct_gap_eV": 3.58, "least_direct_gap_at": "zone-boundary point k = (0, 0.5, 1)"}, "ground_state": {"method": "r²SCAN+rVV10", "program": "our DFT code", "energy_above_hull_meV_per_atom": 0, "band_gap_eV": 2.23, "magnetic_order_without_4f_moments": "none"}, "run_times": {"this_property": ["Our DFT code, HSE06 single point with band energies (4 atoms, 100 k-points, bands at 2 k-points): 23 s on 16 vCPUs (Intel Xeon 6975P-C)."]}}